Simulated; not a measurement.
{"formula": "HgCd2Te3", "space_group": "Cc", "property": "lattice thermal conductivity", "of": {"temperature_K": 600}, "method": {"name": "the phonons' Boltzmann equation with three-phonon, four-phonon and isotope scattering, and wave-like tunnelling between branches, on forces from r²SCAN+rVV10", "program": "The DFT code, phono3py 4.13 and FourPhonon 1.3, with our own scripts for the force constants", "known_error": "In our tests near 300 K, some in PBEsol, crystals that were too anharmonic for this method or had imaginary modes came out at 0.3 to 4 times the measured value."}, "notes": ["Hg and Cd are ordered here on sites with like surroundings, over which a real sample may mix them at random. The conductivity is the ordered model's. Scattering by disorder is left out, so the disordered alloy's may be several times lower, above all where it mixes unlike masses.", "An element's sites are numbered in the order in which the structure lists them.", "Wavevectors q are in the reciprocal axes of the conventional cell. After ≡ comes the shortest equivalent one.", "The values leave out spin–orbit coupling.", "The remaining notes are on the crystal's structure and ground state.", "The ground state's two gaps alone don't show whether spin–orbit coupling has inverted the bands.", "Without spin–orbit coupling, a narrow gap in r²SCAN+rVV10 of a compound of Sb, Te, Hg or Tl can be too wide as well as too narrow.", "With spin–orbit coupling a gap in r²SCAN+rVV10 is usually too narrow, unless the bands are inverted, so it needn't be nearer the real one than the gap without."], "caution": "Some of these results are doubtful; see the notes after them.", "structure": {"cell": {"a": 7.985, "b": 13.828, "c": 7.989, "beta": 109.52}, "sites": [["Hg", "4a", 0, 0.0832, 0], ["Cd", "4a", -0.0007, 0.4168, 0.0005], ["Cd", "4a", 0.0005, 0.25, 0.5005], ["Te", "4a", 0.3751, 0.2497, 0.6261], ["Te", "4a", 0.3744, 0.4164, 0.1247], ["Te", "4a", 0.3759, 0.0835, 0.126]], "relaxed_in": "r²SCAN+rVV10", "starting_structure": "a calculated one from the Alexandria database"}, "values": {"conductivity_W_per_m_K": null}, "ground_state": {"method": "r²SCAN+rVV10", "program": "dft", "energy_above_hull_meV_per_atom": 4, "magnetic_order": "none"}, "notes_on_the_results": {"notes": ["The conductivity isn't settled, since in displacements as large as thermal motion's at 600 K the cubic forces are 35.5% of the harmonic ones, and we trust force constants of the lattice at rest only up to 30%. The fitted force constants give no imaginary phonon.", "Its phonons' widths are on average 13.5% of their frequencies, where we trust this perturbation theory only up to 8%. Without four-phonon scattering, whose calculated rates are unsure once they are so high, the mean width would be 6.7%. The solution itself came to 0.43 W/(m K), as a mean over directions. That and the figures below may be far off, and count as no values. In our tests, crystals that were too anharmonic mostly came out at 0.4 to 0.9 times their measured conductivities, but CuI at 4 times. The force constants were fitted to the forces in 142 randomly displaced supercells, with Born charges found by perturbation theory with r²SCAN.", "By direction, the solution came to 0.43 W/(m K) along a, 0.41 along b and 0.46 along c, and its principal values are 0.41, 0.41 and 0.47. The lowest lies 23° from the normal to b and c.", "The heat capacity is 1.19 MJ/(m³ K). In displacements as large as classical thermal motion's, the cubic forces are 36% of the harmonic ones. The strongest bonds set that figure, which says little of a loosely held atom. Over all the modes, most of which carry little heat, the phonons' widths are on average 13.5% of their frequencies, and would be 6.7% without four-phonon scattering. Four-phonon collisions make 44% of the scattering of those that carry the heat.", "Half of the heat is carried by phonons below 16 cm⁻¹, and nine tenths below 71, in a spectrum that reaches 161 and whose widest gap runs from 113 to 122. Half is carried by free paths of over 13 nm, in modes that hold 0.46% of the heat capacity. Half is carried by phonons that are faster than 1.4 km/s, and half by those that live longer than 10 ps. These medians follow whichever modes still carry the heat, so more scattering can raise them.", "By frequency, in steps of 10 cm⁻¹ from zero, the shares of the heat are 25, 33, 6, 8, 4, 7, 6, 4 and 3%, with 3% above 90. By branch, counted from the lowest at each wavevector, the first 6 carry 27, 27, 7, 1, 1 and 1%, and the other 30 together 36%.", "These are the 8 modes with the largest shares of the heat on this mesh of 810 wavevectors, each with its number of equivalent wavevectors, its frequency, speed and lifetime, and their joint share: branch 1 at q = (1/9, 1/5, 0), ×4, 9 cm⁻¹, 1.6 km/s, 46 ps, 3.2%; branch 2 at q = (0, 0, 1/9), ×2, 6 cm⁻¹, 1.3 km/s, 110 ps, 3.0%; branch 2 at q = (0, 1/5, 1/9), ×4, 11 cm⁻¹, 1.7 km/s, 36 ps, 2.8%; branch 1 at q = (0, 1/5, 1/9), ×4, 8 cm⁻¹, 1.5 km/s, 42 ps, 2.7%; branch 2 at q = (1/9, 0, −1/9), ×2, 9 cm⁻¹, 1.5 km/s, 66 ps, 2.5%; branch 3 at q = (0, 1/5, 0), ×2, 14 cm⁻¹, 2.9 km/s, 18 ps, 2.5%; branch 2 at q = (1/9, 1/5, −1/9), ×4, 10 cm⁻¹, 1.3 km/s, 49 ps, 2.4%; branch 2 at q = (1/9, 1/5, 0), ×4, 11 cm⁻¹, 1.6 km/s, 29 ps, 2.2%. The modes nearest Γ also stand for the longer waves that the mesh misses, so their shares, and those of the lowest frequencies, depend on the mesh. The four-phonon rates are sampled at random, so the lifetime and share of a mode that is scattered mostly that way can be far off.", "It would be 94% higher without four-phonon scattering, the same with one isotope of each element, and the same by relaxation times, which treat every collision as resisting the flow. The rise without four-phonon scattering is more than those collisions' share suggests, partly since it rests on modes with little other scattering, which are sampled coarsely. Tunnelling between modes gives 35% of it, or 0.15 W/(m K), which is left out of the shares of the heat above. Our own correction for the longest sound waves, which phono3py's mesh samples poorly, gives 10% of the conductivity. In grains of 100 nm, whose walls scatter every phonon, it is 0.36 W/(m K), or 84% as much. That includes 0.15 W/(m K) of tunnelling, which was calculated again with the walls' scattering added to the modes' widths. Of the heat in those grains, tunnelling aside, half is carried below 22 cm⁻¹ and nine tenths below 77, and the lowest three branches carry 51%. With tunnelling, the conductivity within such a grain is 0.37 W/(m K) along a, 0.35 along b and 0.38 along c. Tunnelling isn't calculated again for the mean values without four-phonon scattering and with one isotope of each element, but is held at 0.15 W/(m K).", "By the fitted force constants, the lowest optical mode at Γ is 20 cm⁻¹, moving the atoms mostly along a, with 56% of its kinetic energy on Hg, 31% on Te (20% on Te3) and 13% on Cd; and the lowest mode of the waves that double the cell, at the zone-boundary point q = (1, 0, 0) ≡ (0, 1, 0), is 18 cm⁻¹, with 64% of its kinetic energy on Hg and 30% on Te (24% on Te2). Under 40 cm⁻¹ the fit can be off by tens of cm⁻¹, and can hide a weak instability. A mode can be low because its atoms are heavy, so these shares needn't show which atom is held most loosely.", "At 600 K its phonons are strongly damped. Heat then also shifts their frequencies, which is left out, and can change the value by a third or more. This cell is nearly made up of copies of a smaller one, whose branches it folds together, so tunnelling's share isn't settled. In our test, on structures that a learned potential relaxed and with its forces, practically pure MgO, Si and AlN in cells of 16 to 64 atoms got 11 to 25% less conductivity than in their own cells, and up to 22% of it counted as tunnelling, against under 1%.", "A separate calculation of its harmonic spectrum, by frozen waves, found no imaginary mode at its own wavevectors."]}, "run_times": {"this_property": ["Drawing of randomly displaced supercells: 1 s on 4 vCPUs (AMD EPYC).", "r²SCAN+rVV10 single point, 146 runs: from 8 s (36 atoms, 4 k-points) to 57 s (60 atoms, 12 k-points) on 16 vCPUs (AMD EPYC), summing to 46 min.", "r²SCAN DFPT permittivity and Born charges with their ground state (12 atoms, 96 k-points, further k-points of its own for the field's response): 4.5 min on 16 vCPUs (AMD EPYC).", "phono3py and FourPhonon, phonon Boltzmann transport with three-phonon scattering and randomly sampled four-phonon processes, after a fit of force constants to given forces (12 atoms, 810 three-phonon q-points): 8.7 min on 16 vCPUs (AMD EPYC).", "Together these used 16 vCPU-hours."]}}